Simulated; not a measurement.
{"formula": "AgCu2TiS4", "space_group": "I-42m", "property": "magnetic ground state among collinear orders", "method": {"name": "r²SCAN", "program": "dft", "known_error": "On metals with no moment on V to Ni or in an f shell in our tests, it told rightly whether a magnet has a net moment or is an antiferromagnet in 4 of 7, gave moments to 7 of 18 that have no magnetic order, and made weak magnets' moments several times too large. Its competing phases and elements may have used any of our builds. Put on one zero, their energies agreed within 0.13 meV per atom in nine of ten, but about one magnetic run in fifty ended in another state."}, "notes": ["The moments are spins alone, and a site's is that within a sphere whose radius is about 0.4 of its atom's shortest bond."], "caution": "Some of these results are doubtful; see the notes after them.", "structure": {"cell": {"a": 5.423, "c": 10.731}, "sites": [["Ag", "2a", 0, 0, 0], ["Cu", "4d", 0, 0.5, 0.25], ["Ti", "2b", 0, 0, 0.5], ["S", "8i", 0.2315, 0.2315, 0.366]], "relaxed_in": "r²SCAN", "starting_structure": "a calculated one from the Alexandria database"}, "values": {"magnetic_order": "ferromagnetic", "kind_of_order_is_decided_in_this_method": true, "net_moment_μB_per_formula_unit": 0.82, "magnetisation_T": 0.061, "site_moments_μB": {"Ag": 0.06, "Cu": 0.18, "S": 0.07}, "spin_polarisation_at_fermi_level_percent": -35, "list_of_orders": [{"order": "parallel spins", "energy_meV_per_magnetic_atom": 0}, {"order": "no moments", "energy_meV_per_magnetic_atom": 1.5}]}, "ground_state": {"method": "r²SCAN", "program": "dft", "energy_above_hull_meV_per_atom": 52}, "notes_on_the_results": {"notes": ["By their coarse meshes of k-points, the list's energies can be several meV off.", "The polarisation is averaged over about 0.1 eV, and is negative since it favours the minority spin.", "DFT often gives a metal weak moments that the real one lacks, so this one's may not be real.", "This is the lowest state found from 11 collinear starts. The list's distances and energies, per Cu, are from rougher runs with fewer k-points, on the structure relaxed from parallel spins. With the full k-points, and relaxed only where that promised a gain, the best other state lies 4.3 meV per Cu higher.", "It isn't a half-metal: the majority spin has a gap of 1.11 eV, but the Fermi level lies 0.17 eV below it."]}}